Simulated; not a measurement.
{"film": "amorphous In–Ga–Zn oxide (In:Ga:Zn = 1:3:6)", "defect": "a proton", "series": "Protons in whole cells of amorphous In–Ga–Zn oxides, from film to film", "method": "Plane-wave PAW DFT in our DFT code, at the one k-point (¼, ¼, ¼) and at the film's own fixed lattice. r²SCAN found the structures, with the middle of a smooth cutoff at 330 eV in the searches and then at 540 eV. HSE06, DD-PBE0 and HISS are single points at those structures, at 510 eV. DD-PBE0 has 1/ε∞ = 0.288 of exact exchange, by the film's calculated ε∞, and HISS is a double range-separated hybrid. An even number of electrons was relaxed without spin, and then tested for a lower magnetic state in r²SCAN, but not in the hybrids. \"HSE06, relaxed\" has each structure converged again in HSE06. The search alone was at the k-point (½, ½, ½). A site is named by the metals about its O in the perfect film. The proton was relaxed from three starts on every O, and from more on the lower ones, with no anneal of the film. The hydride was relaxed in holes throughout the cell, and again about the lowest. A minimum or a hop wasn't kept if its atoms that move over 0.5 Å are 20 or more, and form a chain across the cell, and so join their own images. A glass can relax for good when it's disturbed. So at low or limiting minima the defect was undone and the film relaxed, and any gain of over 0.05 eV was added back there, and at each minimum that is nearer to that film than to the first. That test can miss a gain, so a low site may still owe some of its depth to one. It can also find a gain that a form hadn't taken, which puts that form too high. At −1, H was also searched throughout the cell as a hydroxyl beside two electrons that metals trap, mostly by drawing two metals together as the O between them made way. That search was at (¼, ¼, ¼), and passed over any form whose undoing left the glass itself lower. Each such form has its own correction for images. It had no hops, so how fast it arises is unknown. The table's energies are r²SCAN single points at 540 eV on the search's structures. An O's lowest minimum may also be one that the search for hops came upon, and the low sites were searched hardest. The cell's lowest were relaxed again at 540 eV. A linear fit of ours, of the hybrids' energies to interatomic distances, then picked any further minima of charge +1 that a hybrid might put under the lowest, and up to three of those were converged too. One was passed over if it lay in another relaxed film, or if its own or a neighbour's undoing showed a gain in r²SCAN, or by that fit one of over half its depth in a hybrid. No value is the fit's. A formation energy has the Fermi level at the same method's conduction edge, with the atoms at rest, counts O from ½O₂ and H from ½H₂, and has Kumagai and Oba's correction for a charge's images, as the mean over the cell's converged structures at that charge. The level is the Fermi level at which the lowest forms that were found at the two charges tie, wherever they lie in the cell. It's counted from that edge, so one in the gap is negative. Lengths, charges and harmonic wavenumbers are r²SCAN's. In, Ga and Zn count as bonded to O within 2.65, 2.35 and 2.5 Å, and to H within 2.45, 2.2 and 2.25. A bond to O is broken or made if it passes that by 0.15 Å on both sides.", "film's_making": "The film is modelled by 8 cubic, periodic and stoichiometric cells of 154 atoms, with no surface and no hydrogen of their own. A learned potential cooled each from a melt, at 10 K/ps from 1,900 to 700 K, at no pressure. r²SCAN relaxed the cells to zero pressure, though a cube keeps a shear stress of about 1 GPa, and aged them: it put a vacancy (neutral, and +2) or a proton at each O, or a hydride beside each metal atom, relaxed, undid that and relaxed again, and kept any form that was over 0.04 eV lower with no O–O or metal–metal bond. A wider search can still find lower ones. A sputtered or ALD film isn't made so, and its structure may differ.", "known_errors": "In six cells of different compositions, r²SCAN's search for the proton went on with more starts at every O and about 70% more hops, which lowered the lowest site in one, by 0.06 eV. An anneal by a learned potential, of 32 ps at up to 900 K, then led to a deeper site in two, by 0.12 and 0.18 eV (9 and 15% of the long-range barrier), or in all six, by up to 0.5, if changes that span the cell count. None of those cells was of lowered density. Some of a site's depth in a hybrid may be a gain of the film's that r²SCAN lacks. The remaining tests were of defects at single sites in such films. Forms in five compositions were relaxed again in cells eight times as large, in r²SCAN at the lower cutoff and with no new search. Some bare vacancies then gave their electrons to the band, and fell by 0.4 to 1.5 eV (30% of r²SCAN's gap or more), so the small cell can hold forms that a film wouldn't. They were all three neutral ones whose filled level lay within 0.3 eV of the conduction edge, three of 13 from there to 0.7, and seven of nine at +1 within 0.6, but none of 13 deeper forms. With electrons kept at the defect, 39 levels moved by 0.05 eV (root mean square; 4% of that gap), and 81 formation energies by 0.06, but 20 others, in which more than five atoms move over 0.5 Å, by 0.18 (15%). At the same structures, 16 r²SCAN levels differed in VASP by 0.04 eV, and 40 formation energies by 0.07 (root mean squares; 3 and 5% of the gap). From each method's conduction edge, 29 levels lay on average 0.57 eV higher in r²SCAN than in the RPA with G₀W₀'s edge, and 0.40 higher in HSE06 (19 and 14% of G₀W₀'s gap). DD-PBE0's and HISS's differed from the RPA's by 2 and 5% of it (root mean squares), though their gaps are 17% wider. Those tests were made before the hydroxyl was searched at −1. With about twice the starts its energy stayed within 0.05 eV at 17 of 24 sites, fell at six, by up to 0.3 eV (about 25% of r²SCAN's gap), and rose at one, by 0.4. A site then also starts from the whole cell's other minima, which lowered about one in eight, by a median of 0.3 eV and up to 1.2. Others may be missed by as much. In cells eight times as large, 20 forms with two electrons trapped beside one H were relaxed again too. Five of the nine whose filled level lay over r²SCAN's conduction edge or within 0.3 eV of it gave them to the band, but none of 11 deeper ones. With their electrons kept, their levels moved by 0.05 eV (root mean square; 3% of r²SCAN's gap). With the hydroxyl, 13 r²SCAN levels differed in VASP by 0.02 eV (2% of the gap), and 11 lay on average 0.57 eV over the RPA's, HSE06's 0.36 over, DD-PBE0's 0.04 under and HISS's 0.06 over (19, 12, 1 and 2% of G₀W₀'s gap). The correction for images puts its whole charge at the H, which by a model of two point charges lowers its level by about 0.02 eV.", "lab_check": "We found no measured thermodynamic level or formation energy of this defect in an amorphous film, so those and their trends with composition are unchecked. r²SCAN and HSE06 make H a shallow donor in crystalline ZnO, In₂O₃ and β-Ga₂O₃, as H or muonium is observed to be, while DD-PBE0 and HISS put its (+1/−1) level 0.3 eV under β-Ga₂O₃'s conduction edge. In dense amorphous InGaZnO₄ each method makes the lowest H⁺ stabler than the lowest H⁻ up to the conduction edge, in all eight cells, and in HSE06 no neutral atom was stable at any of 58 sites, as measured carriers and muons imply. A hydroxyl beside two trapped electrons, which was searched after that check, is stabler than the cell's lowest H⁺ at the edge in one of them in DD-PBE0 and HISS, and in none in r²SCAN or HSE06. With no bar set, H⁻'s filled level there (at the 50 or so sites where it stood out from the valence band) was on average 27% shallower in HSE06 than a measured state that grows with H but may be OH's, and 3 to 6% deeper in HISS and DD-PBE0. Five of hydrogen's harmonic wavenumbers in crystalline ZnO and In₂O₃ were 5.3% from measured ones in r²SCAN (root mean square, with the stretches' anharmonicity taken out), which just misses our bar of 5%. HSE06's gap of amorphous InGaZnO₄ is 21% under measured ones, and DD-PBE0's and HISS's are 8 to 9% over.", "cell": {"name": "cell 5", "atoms": "In7 Ga21 Zn42 O84", "side_Å": 12.36, "film's_density_g/cm³": 5.44, "defects_per_cm³": "5e+20"}, "table_in_r²SCAN": {"columns": "the O and its metals; and at its lowest minimum, H's distances to that O and to the next in Å, the furthest move of an atom of the film in Å, and the energy. Energies are in eV, over the table's lowest.", "rows": ["70 GaZn3 0.982 2.12 1.4 0.49", "71 Zn4 1.000 1.53 0.5 0.26", "72 InGaZn2 0.995 1.68 0.5 0.20", "73 GaZn2 0.981 2.13 1.4 0.56", "74 Zn4 0.979 2.12 1.2 0.59", "75 GaZn3 0.972 2.59 0.7 1.30", "76 Ga2Zn 0.985 1.92 0.6 0.91", "77 Ga2Zn2 0.989 1.82 0.7 1.28", "78 InGaZn2 0.972 2.28 1.5 0.69", "79 InZn3 0.983 1.86 1.1 0.39", "80 Ga3Zn 0.971 2.48 1.0 1.56", "81 InGaZn 1.035 1.49 0.3 0.12", "82 InGaZn2 0.976 2.10 0.7 0.46", "83 GaZn2 0.988 1.90 0.4 0.61", "84 GaZn3 1.007 1.59 0.4 1.34", "85 GaZn3 0.976 2.11 0.8 1.17", "86 InGaZn 0.989 1.89 1.2 0.67", "87 Ga2Zn2 0.996 1.66 1.1 1.27", "88 Ga2Zn 1.036 1.54 0.4 0.98", "89 InGaZn2 0.996 1.68 1.0 0.99", "90 InZn3 0.975 1.93 0.7 0.45", "91 InGaZn2 0.973 2.18 0.5 1.22", "92 GaZn2 0.985 1.81 0.3 0.79", "93 InGaZn2 1.015 1.47 0.7 1.27", "94 Ga2Zn 1.022 1.51 1.2 0.03", "95 Ga2Zn 0.980 2.13 0.9 1.36", "96 InGaZn 1.069 1.39 0.6 0.64", "97 InZn3 0.980 1.87 0.8 1.19", "98 InGa2 0.975 2.12 0.3 1.25", "99 InGa2Zn 0.996 1.76 0.6 1.15", "100 GaZn3 0.975 1.95 1.6 0.16", "101 Zn4 0.967 2.42 0.9 1.56", "102 Zn4 0.999 1.66 0.5 0.64", "103 InGaZn2 0.970 2.31 1.0 0.91", "104 GaZn3 1.005 1.72 1.9 0.93", "105 Zn4 0.971 2.28 0.7 0.31", "106 GaZn3 0.996 1.76 1.3 0.67", "107 Ga2Zn 0.976 2.39 0.3 0.35", "108 InGaZn 0.982 2.04 1.6 0.94", "109 GaZn3 0.972 2.12 0.8 0.52", "110 InGaZn 0.966 2.75 0.2 0.60", "111 In2Zn2 0.980 2.05 1.4 0.81", "112 Ga2Zn 1.003 1.89 0.3 1.03", "113 InZn3 1.007 1.58 0.7 0.76", "114 Zn4 0.989 1.69 1.2 1.15", "115 Ga2Zn 0.981 1.99 0.6 0.49", "116 InGaZn2 0.974 2.30 0.4 0.79", "117 Ga2Zn2 1.027 1.56 1.4 1.33", "118 GaZn2 0.974 2.34 0.8 0.84", "119 GaZn3 1.025 1.62 1.2 1.01", "120 InGaZn2 1.067 1.48 0.9 1.21", "121 InZn2 1.012 1.59 0.5 0.59", "122 InGa2Zn 0.972 2.17 1.2 0.81", "123 GaZn3 0.980 2.46 0.9 1.01", "124 Ga2Zn 0.978 2.06 0.9 0.74", "125 Ga2Zn 1.050 1.47 0.6 0.62", "126 In2Ga 0.976 2.31 0.2 0.41", "127 GaZn3 0.971 2.60 0.8 0.84", "128 GaZn3 0.998 1.87 1.1 1.02", "129 Zn4 1.005 1.57 1.3 0.41", "130 InZn3 0.984 1.78 0.4 0.63", "131 Ga2Zn 0.997 1.86 0.3 1.04", "132 InGaZn2 0.992 1.67 0.6 0.94", "133 InZn3 1.005 1.62 1.1 0.46", "134 GaZn2 0.988 1.95 0.3 0.89", "135 InGaZn2 0.987 1.76 0.6 0.85", "136 InZn4 1.012 1.69 1.6 0.65", "137 GaZn3 1.005 1.79 1.5 0.85", "138 Ga3 1.003 1.56 0.6 1.19", "139 InGa2Zn 0.971 2.05 0.8 0.37", "140 Ga2Zn 0.982 1.90 1.4 0.62", "141 GaZn2 1.023 1.44 1.4 0.00", "142 Ga2Zn 0.998 1.82 0.7 1.20", "143 In2Zn2 0.970 2.13 0.5 0.44", "144 InZn3 0.980 1.83 1.7 0.43", "145 Ga2Zn 1.002 1.63 0.3 0.49", "146 InZn3 0.981 1.88 0.9 0.73", "147 Zn4 1.041 1.42 1.1 0.51", "148 Ga2Zn 0.972 2.25 0.2 1.19", "149 GaZn3 0.976 2.01 0.7 0.84", "150 InGa2 0.969 2.70 0.4 1.00", "151 In2Zn2 1.029 1.49 0.6 0.51", "152 Ga2Zn 0.987 1.77 1.5 0.76", "153 GaZn2 0.989 1.67 0.4 0.36"], "mean_eV": 0.78, "standard_deviation_eV": 0.36, "mean_by_metals_eV": {"GaZn2": "0.58 at 7 sites", "In2Zn2": "0.59 at 3 sites", "InGaZn": "0.59 at 5 sites", "InZn3": "0.63 at 8 sites", "Zn4": "0.68 at 8 sites", "InGa2Zn": "0.77 at 3 sites", "Ga2Zn": "0.79 at 15 sites", "InGaZn2": "0.87 at 11 sites", "GaZn3": "0.87 at 14 sites", "Ga2Zn2": "1.29 at 3 sites"}}, "cell's_gap_eV": {"r²SCAN": 1.35, "HSE06": 2.53, "DD-PBE0": 3.6, "HISS": 3.42, "HSE06, relaxed": 2.58}, "lowest_at_charge_+1": [{"site": "O 141 (GaZn2)", "its_metals_in_the_perfect_film_(and_how_many_O_each_has)": "Ga at 1.87 Å (4 O), Zn at 1.93 Å (4 O), Zn at 2.01 Å (4 O)", "hydrogen_is": "a hydroxyl", "hydrogen": [{"nearest_O_Å": 1.023, "next_O_Å": 1.44, "between_those_O_Å": 2.46, "nearest_O's_metals": "Ga at 1.86 Å (4 O), Zn at 1.93 Å (4 O)", "Bader_charge_e": 0.64}], "H's_wavenumbers_cm⁻¹": [2582, 1288, 1094], "film's_change": {"furthest_move": "Ga by 1.38 Å", "move_over_0.5_Å": "1 Ga, 5 O and 3 Zn", "bonds_broken": "3 Ga–O and 2 Zn–O", "bonds_made": "1 Ga–O and 2 Zn–O"}, "atoms_within_3.5_Å_xyz": "H 0.00 0.00 0.00; O 0.69 -0.65 0.39; O -0.99 0.79 -0.68; Ga 0.02 -2.30 -0.13; Zn 2.47 -0.45 -0.33; Ga -2.54 0.57 0.32; Zn -0.36 2.69 -0.42; O -1.87 0.31 2.01; Zn -0.69 1.04 -2.54; O -1.70 -2.28 0.43; O 0.20 -2.64 -1.92; Zn -1.87 -1.60 2.26; Ga -0.88 1.63 2.81; Zn 1.26 -0.87 3.02; O -0.65 3.04 1.53", "formation_energy_eV": {"r²SCAN": -0.95, "HSE06": -0.84, "DD-PBE0": -0.48, "HISS": -0.84, "HSE06, relaxed": -0.82}}, {"site": "O 94 (Ga2Zn)", "its_metals_in_the_perfect_film_(and_how_many_O_each_has)": "Ga at 1.85 Å (5 O), Zn at 1.93 Å (4 O), Ga at 1.96 Å (5 O)", "hydrogen_is": "a hydroxyl", "hydrogen": [{"nearest_O_Å": 1.022, "next_O_Å": 1.51, "between_those_O_Å": 2.53, "nearest_O's_metals": "Ga at 1.87 Å (5 O), Zn at 2.05 Å (4 O)", "Bader_charge_e": 0.63}], "H's_wavenumbers_cm⁻¹": [2588, 1266, 1051], "film's_change": {"furthest_move": "O by 1.20 Å", "move_over_0.5_Å": "2 O and 1 Zn", "bonds_broken": "1 Ga–O and 1 Zn–O", "bonds_made": "1 Zn–O"}, "atoms_within_3.5_Å_xyz": "H 0.00 0.00 0.00; O 0.78 -0.50 0.43; O -1.18 0.77 -0.52; Ga 0.40 -2.32 0.22; Ga -0.21 1.90 -1.65; Zn -1.70 1.44 1.32; Zn 2.71 0.14 0.20; O -0.19 1.10 2.57; Ga 0.23 -0.72 2.77; O -0.75 -2.07 1.89; O 0.31 0.68 -2.93; O 1.64 -2.32 -1.45; Zn 1.73 -0.74 -2.58; O 2.83 0.68 -1.66; Zn 1.47 2.15 2.23; In -2.89 0.35 -1.87", "formation_energy_eV": {"r²SCAN": -0.92, "HSE06": -0.73, "DD-PBE0": -0.31, "HISS": -0.46, "HSE06, relaxed": -0.71}}], "lowest_H⁻_at_charge_−1,_from_148_starts": [{"hydrogen_is": "H on metal", "hydrogen": [{"nearest_O_Å": 2.321, "its_metals": "Zn at 1.65 Å (4 O), Zn at 1.70 Å (3 O)", "Bader_charge_e": -0.4}], "H's_wavenumbers_cm⁻¹": [1446, 1306, 509], "film's_change": {"furthest_move": "Zn by 1.32 Å", "move_over_0.5_Å": "1 Zn", "bonds_broken": "2 Zn–O"}, "atoms_within_3.5_Å_xyz": "H 0.00 0.00 0.00; Zn -1.12 1.18 0.27; Zn 1.46 0.86 0.02; O 0.54 -2.07 -0.89; O 0.68 1.96 1.48; O -2.79 0.24 -0.49; Ga -0.33 -1.54 -2.38; O -1.22 2.31 -1.36; Zn 0.20 1.74 -2.56; O 1.92 1.83 -1.63; O 3.09 -0.12 -0.37; O -0.40 0.04 -3.23; Ga -2.93 -1.60 -0.29; O -1.96 -2.63 0.80; Zn -0.19 -3.35 0.39; O -2.38 1.87 1.64; O -0.61 -0.05 3.39; In 2.65 -2.09 -0.85", "formation_energy_eV": {"r²SCAN": 0.82, "HSE06": 0.54, "DD-PBE0": 0.03, "HISS": -0.13, "HSE06, relaxed": 0.51}}, {"hydrogen_is": "H on metal", "hydrogen": [{"nearest_O_Å": 2.551, "its_metals": "Zn at 1.64 Å (3 O), Zn at 1.93 Å (4 O)", "Bader_charge_e": -0.43}], "H's_wavenumbers_cm⁻¹": [1423, 787, 744], "film's_change": {"furthest_move": "Zn by 0.57 Å", "move_over_0.5_Å": "1 Zn"}, "atoms_within_3.5_Å_xyz": "H 0.00 0.00 0.00; Zn -0.24 0.42 -1.57; Zn -1.67 0.20 0.94; Zn 0.08 -2.32 0.88; O -1.75 -1.77 0.55; O -0.81 1.93 1.62; O -1.92 1.43 -1.37; O 2.48 0.36 1.21; O 1.54 -2.30 -0.43; O -0.52 -1.32 -2.51; Ga 2.73 -0.99 0.00; O 1.33 2.80 0.09; Zn -1.09 2.90 -0.22; Zn -2.05 -2.00 -1.42; O 0.92 1.35 -2.77; Zn 1.77 -0.44 2.79", "formation_energy_eV": {"r²SCAN": 0.82, "HSE06": 0.65, "DD-PBE0": 0.19, "HISS": 0.25, "HSE06, relaxed": 0.62}}], "level_(+1/−1)_with_H⁻_alone_at_−1,_from_the_conduction_edge_eV": {"r²SCAN": 0.88, "HSE06": 0.69, "DD-PBE0": 0.25, "HISS": 0.36, "HSE06, relaxed": 0.67}, "methods_agree_on_its_sign": true, "lowest_hydroxyls_beside_two_trapped_electrons_at_charge_−1,_from_396_starts": [{"hydrogen_is": "a hydroxyl", "hydrogen": [{"nearest_O_Å": 0.974, "next_O_Å": 1.82, "between_those_O_Å": 2.68, "nearest_O's_metals": "Zn at 1.96 Å (4 O), Zn at 2.02 Å (4 O), Zn at 2.30 Å (5 O)", "Bader_charge_e": 0.6}], "trapped_electrons": {"of_the_highest_filled_level": "In with 3 O has 21% (and gains 0.76 e), Ga with 4 O has 12% (and gains 0.41 e)", "closest_of_those_metals": "In–Ga at 2.65 Å, against 3.01 in the perfect film"}, "H's_wavenumbers_cm⁻¹": [3505, 968, 666], "film's_change": {"furthest_move": "O by 2.35 Å", "move_over_0.5_Å": "2 O", "bonds_broken": "2 In–O, 2 Ga–O and 1 Zn–O", "bonds_made": "3 Zn–O"}, "atoms_within_3.5_Å_xyz": "H 0.00 0.00 0.00; O -0.76 -0.46 -0.40; O 1.73 -0.18 0.53; O 0.37 2.37 -0.47; Zn -0.98 -0.06 -2.37; Zn -2.56 -0.44 0.37; Zn 1.17 -0.90 2.20; Ga 2.07 -1.56 -0.65; Zn 2.21 1.37 -0.73; Zn -0.61 -2.67 0.21; In 0.25 2.25 1.70; O 0.87 -2.85 -1.10; Zn -1.69 2.53 -1.05; O 2.59 -0.33 -1.95; O 0.12 -2.59 2.04; O -2.52 1.04 -2.04; O -0.08 -0.18 3.43; O -2.52 -2.38 -0.08", "formation_energy_eV": {"r²SCAN": 0.7, "HSE06": 0.37, "DD-PBE0": -0.08, "HISS": -0.01, "HSE06, relaxed": 0.34}, "notes": ["The film doesn't go back once this form is undone, but in r²SCAN stays 0.77 eV over where it began, which could hide a gain of its own."]}, {"hydrogen_is": "a hydroxyl", "hydrogen": [{"nearest_O_Å": 0.971, "next_O_Å": 2.26, "between_those_O_Å": 3.15, "nearest_O's_metals": "Zn at 1.98 Å (4 O), Zn at 2.19 Å (3 O), In at 2.30 Å (6 O)", "Bader_charge_e": 0.56}], "trapped_electrons": {"of_the_highest_filled_level": "Ga with 3 O has 21% (and gains 0.72 e), Zn with 3 O has 16% (and gains 0.35 e)", "closest_of_those_metals": "Ga–Zn at 2.41 Å, against 3.00 in the perfect film"}, "H's_wavenumbers_cm⁻¹": [3620, 935, 776], "film's_change": {"furthest_move": "O by 1.30 Å", "move_over_0.5_Å": "2 O, 1 Zn and 1 In", "bonds_broken": "1 In–O, 1 Ga–O and 2 Zn–O", "bonds_made": "1 In–O"}, "atoms_within_3.5_Å_xyz": "H 0.00 0.00 0.00; O 0.70 0.56 -0.36; O -2.07 -0.28 0.86; Zn -0.34 2.08 -1.07; Zn 1.45 -1.12 -1.56; O 0.33 0.53 2.47; Ga -1.41 1.06 1.94; Ga -0.76 -2.09 -1.53; In 2.21 0.78 1.36; O -1.13 2.51 0.72; O 2.18 -1.54 1.03; Zn 0.81 -1.46 2.39; O -2.04 -0.70 -2.06; Ga -3.09 -0.11 -0.66; Zn -2.34 -2.20 1.25", "formation_energy_eV": {"r²SCAN": 0.87, "HSE06": 0.66, "DD-PBE0": 0.21, "HISS": 0.24, "HSE06, relaxed": 0.63}, "notes": ["Here, in r²SCAN, the highest filled level lies over the conduction edge or within 0.3 eV of it, so in a larger cell the band may take its electrons.", "The film doesn't go back once this form is undone, but in r²SCAN stays 0.89 eV over where it began, which could hide a gain of its own."]}, {"hydrogen_is": "a hydroxyl", "hydrogen": [{"nearest_O_Å": 0.997, "next_O_Å": 1.56, "between_those_O_Å": 2.54, "nearest_O's_metals": "Zn at 1.90 Å (4 O), Zn at 2.21 Å (5 O), In at 2.30 Å (6 O)", "Bader_charge_e": 0.62}], "trapped_electrons": {"of_the_highest_filled_level": "In with 3 O has 20% (and gains 0.79 e), Zn with 3 O has 15% (and gains 0.37 e)", "closest_of_those_metals": "In–Zn at 2.56 Å, against 3.63 in the perfect film"}, "H's_wavenumbers_cm⁻¹": [3004, 1147, 959], "film's_change": {"furthest_move": "O by 2.75 Å", "move_over_0.5_Å": "2 O, 1 Ga, 3 Zn and 2 In", "bonds_broken": "2 In–O, 1 Ga–O and 4 Zn–O", "bonds_made": "1 In–O, 1 Ga–O and 3 Zn–O"}, "atoms_within_3.5_Å_xyz": "H 0.00 0.00 0.00; O 0.02 0.76 -0.64; O -0.17 -1.33 0.79; Zn 1.69 -1.50 0.24; Zn -1.15 2.13 -0.02; Ga -1.40 -2.18 -0.20; Zn -1.57 0.30 -2.10; O -2.51 -0.78 -0.80; O 2.54 -0.47 -1.07; In 1.71 1.16 -2.15; Zn 0.11 -1.33 2.77; O -0.10 0.97 -3.22; O -1.73 2.31 1.83; O 0.30 3.47 -0.13; O -0.24 0.48 3.45", "formation_energy_eV": {"r²SCAN": 0.89, "HSE06": 0.52, "DD-PBE0": 0.0, "HISS": -0.14, "HSE06, relaxed": 0.49}, "notes": ["The film doesn't go back once this form is undone, but in r²SCAN stays 1.61 eV over where it began, which could hide a gain of its own."]}], "that_level_with_the_lower_of_H⁻_and_a_hydroxyl_beside_two_trapped_electrons_eV": {"r²SCAN": 0.82, "HSE06": 0.6, "DD-PBE0": 0.2, "HISS": 0.35, "HSE06, relaxed": 0.58}, "methods_agree_on_that_one's_sign": true, "notes": ["The defect was undone at 46 minima of charge +1, and the film gained under 0.05 eV at each."], "run_times": ["rough r²SCAN relaxations of a search, in our DFT code, 175 runs (154 to 155 atoms): 81 to 2,562 s each on 4 vCPUs (AMD EPYC, Intel Xeon).", "r²SCAN single points at the search's sites, with the search for lower states, in our DFT code, 4 runs (155 atoms): 38 to 104 s each on one H200.", "r²SCAN relaxation and single point, in our DFT code, 10 runs (154 to 155 atoms): 11 to 27 s each on one H200.", "single points in HSE06, DD-PBE0, HISS, with the search for lower states, in our DFT code, 20 runs (154 to 155 atoms): 34 to 58 s each on one H200.", "HSE06 relaxation and single point, in our DFT code, 10 runs (154 to 155 atoms): 19 to 31 s each on one H200.", "single points in r²SCAN, HSE06, DD-PBE0, HISS, with the search for lower states, in our DFT code (154 atoms): 94 s on one H200.", "single points in HSE06, with the search for lower states, in our DFT code (154 atoms): 34 s on one H200.", "the whole cell's rough r²SCAN force constants, by finite differences, in our DFT code, 17 runs (155 atoms): 96 to 144 s each on one H200.", "r²SCAN saddle search and single point, in our DFT code, 10 runs (155 atoms): 13 to 20 s each on one H200.", "HSE06 saddle search and single point, in our DFT code, 9 runs (155 atoms): 24 to 44 s each on one H200.", "the molecule H₂ in each method, in our DFT code (2 atoms): 46 s on one H200.", "r²SCAN saddle search and single point, in our DFT code, 2 runs (155 atoms): 167 to 578 s each on 8 vCPUs (AMD EPYC, Intel Xeon).", "single points in HSE06, DD-PBE0, HISS, with the search for lower states, in our DFT code, 4 runs (155 atoms): 40 to 70 s each on one H100.", "HSE06 saddle search and single point, in our DFT code, 2 runs (155 atoms): 25 to 29 s each on one H100.", "the whole cell's rough r²SCAN force constants, by finite differences, in our DFT code, 2 runs (155 atoms): 113 to 161 s each on one H100.", "r²SCAN force constants by finite differences, in our DFT code, 9 runs (155 atoms): 10 to 18 s each on one H200.", "r²SCAN relaxation and single point, in our DFT code, 6 runs (154 to 155 atoms): 149 to 776 s each on 8 vCPUs (AMD EPYC, Intel Xeon).", "HSE06 relaxation and single point, in our DFT code, 2 runs (155 atoms): 23 to 24 s each on one H100.", "r²SCAN force constants by finite differences, in our DFT code, 3 runs (155 atoms): 527 to 660 s each on 8 vCPUs (Intel Xeon).", "single points in HSE06, DD-PBE0, HISS, with the search for lower states, in our DFT code (155 atoms): 673 s on 16 vCPUs (AMD EPYC).", "HSE06 relaxation and single point, in our DFT code (155 atoms): 742 s on 16 vCPUs (Intel Xeon)."]}